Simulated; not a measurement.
{"material": "amorphous Al₀.₈P₀.₂O₁.₇ on Ge₇Sn", "family": "amorphous insulators on silicon, germanium and other cubic channels", "design": {"channel": "Ge7Sn", "host": "Al", "guest": "P", "share": 0.2, "nitrogen": 0}, "what": "one cell of amorphous Al₀.₈P₀.₂O₁.₇", "formula": "Al35O75P9", "method": "Quenched from the melt with the learned potential PET-MAD, which also gave the vibrations, and relaxed with its cell in r²SCAN (our DFT code). The gap with vibrations is from one snapshot, so its difference from the gap at rest is noisy. A gap is at Γ. It passes over one filled level for every 20 anions, and up to as many empty ones that are spread over fewer than ten atoms. Our DFT code is version 0.2.0, and VASP is version 6.6.1, in our patched build r10. PET-MAD gives forces in two ways, as the gradient of its energy and by a quicker direct prediction, which needn't agree with it. This cell was quenched with the gradient, and the glasses in the method's own check against measurements with the direct forces. The optical permittivity is from r²SCAN in VASP.", "check_against_measurements": {"summary": "This method failed its check, against internal photoemission from one group on 12 channels and photoemission from seven groups on silicon. Between channels, a change in the insulator's conduction edge over the channel's valence edge was 0.68 eV off (root mean square), where 0.5 was allowed and predicting no change gives 0.70. A change of insulator was 0.69 eV off for electrons, against 0.64, and 0.87 for holes, against 0.92. Without silica, both were about twice as far off as predicting no change. Against internal photoemission, the conduction edges of insulators other than silica lay 0.5 eV too low on silicon, on average, and 0.5 eV too high on germanium. Barriers for holes were 0.7 eV too high on average, and Al₂O₃'s and HfO₂'s on silicon 0.9 to 2.3 eV too high. Nine of the alloy channels weren't compared, SiGe among them. The channel's gap, which the barrier for electrons subtracts, is unchecked, as are the density, the permittivity and the bonds.", "properties": {}}, "caveats": ["By our own rule, a cell is partly crystallised if its cations' strongest Bragg peak is over half a perfect crystal's. Glassy ones have 0.15 to 0.4 of it, and some lie between.", "The hybrid's gaps of these glasses can miss those of real films by about 2 eV either way. Silica's is 9.9 eV against a measured 8.9 (Afanas'ev and Stesmans, 2000)."], "quench_ps": 14.7, "partly_crystallised": false, "density_g_cm3": 2.562, "optical_permittivity_zz": 2.341, "gap_ev": {"r2scan": 4.828, "hse06": 5.952, "dielectric_dependent_pbe0": 8.513, "dielectric_dependent_pbe0_with_vibrations": 8.108}, "cations": {"Al": {"anions_around": 4.314, "median_bond_angstrom": 1.786}, "P": {"anions_around": 4.0, "median_bond_angstrom": 1.531}}, "largest_force_left_ev_angstrom": 0.029, "structure_from_learned_potential": {"lattice_angstrom": [[11.646, 0.0, 0.0], [0.0, 11.646, 0.0], [0.0, 0.0, 11.646]], "sites_fractional": [["O", 0.8846, 0.1359, 0.8695], ["O", 0.4699, 0.9188, 0.8143], ["O", 0.4209, 0.8733, 0.044], ["O", 0.1288, 0.5127, 0.1428], ["O", 0.9511, 0.4017, 0.3026], ["O", 0.6906, 0.15, 0.1135], ["O", 0.2634, 0.6709, 0.7872], ["P", 0.9676, 0.4392, 0.9433], ["O", 0.8311, 0.9867, 0.0739], ["O", 0.8173, 0.7661, 0.0609], ["O", 0.4391, 0.4943, 0.9303], ["O", 0.3472, 0.8367, 0.3586], ["O", 0.4815, 0.2248, 0.9838], ["O", 0.2654, 0.6607, 0.0069], ["Al", 0.0055, 0.1315, 0.7786], ["O", 0.3437, 0.418, 0.1441], ["Al", 0.1922, 0.0145, 0.835], ["Al", 0.9726, 0.8647, 0.749], ["O", 0.1581, 0.3939, 0.7232], ["P", 0.825, 0.4131, 0.338], ["O", 0.2564, 0.8979, 0.166], ["Al", 0.421, 0.2194, 0.6643], ["P", 0.5796, 0.9944, 0.3183], ["Al", 0.3583, 0.6223, 0.8943], ["Al", 0.6711, 0.7432, 0.1177], ["O", 0.2837, 0.3157, 0.9723], ["Al", 0.2867, 0.9304, 0.0245], ["O", 0.1215, 0.279, 0.1608], ["O", 0.6114, 0.2675, 0.5238], ["Al", 0.1803, 0.6681, 0.145], ["Al", 0.3563, 0.1858, 0.9204], ["Al", 0.1981, 0.387, 0.084], ["O", 0.8593, 0.857, 0.8414], ["O", 0.3189, 0.6823, 0.5218], ["P", 0.142, 0.1981, 0.2645], ["O", 0.7503, 0.4199, 0.2282], ["Al", 0.9349, 0.6786, 0.0531], ["O", 0.1716, 0.3826, 0.5085], ["O", 0.4951, 0.6923, 0.8853], ["O", 0.7134, 0.6832, 0.2606], ["Al", 0.7807, 0.8894, 0.9611], ["O", 0.2515, 0.2409, 0.3219], ["Al", 0.7561, 0.3852, 0.8035], ["O", 0.1519, 0.074, 0.2201], ["O", 0.6886, 0.9652, 0.2326], ["Al", 0.4436, 0.8077, 0.4748], ["O", 0.7037, 0.2419, 0.8713], ["O", 0.1288, 0.7689, 0.2757], ["O", 0.5284, 0.7671, 0.2056], ["Al", 0.6364, 0.486, 0.1597], ["Al", 0.2946, 0.3217, 0.4431], ["O", 0.4789, 0.0791, 0.6789], ["Al", 0.5781, 0.5687, 0.926], ["Al", 0.709, 0.1906, 0.4433], ["O", 0.5849, 0.375, 0.0719], ["O", 0.074, 0.7315, 0.0378], ["O", 0.7272, 0.3834, 0.6572], ["O", 0.2888, 0.9868, 0.7195], ["Al", 0.1582, 0.7357, 0.8966], ["O", 0.9524, 0.5699, 0.9418], ["O", 0.8113, 0.5261, 0.4024], ["Al", 0.4322, 0.3748, 0.0245], ["Al", 0.195, 0.3085, 0.8363], ["O", 0.4361, 0.8786, 0.6068], ["O", 0.2884, 0.0629, 0.9558], ["O", 0.7523, 0.0956, 0.7028], ["O", 0.0768, 0.755, 0.7567], ["Al", 0.1838, 0.7019, 0.6448], ["Al", 0.572, 0.6687, 0.3117], ["O", 0.9256, 0.6094, 0.1923], ["O", 0.6978, 0.0291, 0.9012], ["O", 0.9302, 0.9102, 0.6031], ["O", 0.3268, 0.4804, 0.6241], ["O", 0.0523, 0.9875, 0.7854], ["P", 0.7606, 0.1178, 0.8323], ["O", 0.8514, 0.1085, 0.2449], ["Al", 0.6276, 0.2395, 0.0119], ["O", 0.1272, 0.5669, 0.6065], ["Al", 0.1383, 0.9238, 0.263], ["O", 0.0421, 0.1985, 0.3503], ["O", 0.3676, 0.4531, 0.4006], ["P", 0.7674, 0.0548, 0.162], ["O", 0.202, 0.8793, 0.9146], ["O", 0.6813, 0.4931, 0.861], ["O", 0.9035, 0.3832, 0.8436], ["P", 0.604, 0.3667, 0.6106], ["O", 0.5138, 0.6718, 0.4485], ["Al", 0.2344, 0.7305, 0.3904], ["O", 0.6102, 0.1132, 0.3618], ["O", 0.0974, 0.4008, 0.94], ["Al", 0.4187, 0.5502, 0.5168], ["O", 0.9246, 0.3983, 0.061], ["Al", 0.3754, 0.5091, 0.2616], ["O", 0.5271, 0.5331, 0.2539], ["O", 0.4749, 0.999, 0.2416], ["O", 0.3289, 0.2349, 0.7832], ["O", 0.6401, 0.8393, 0.9985], ["O", 0.2875, 0.6325, 0.2631], ["O", 0.1303, 0.1733, 0.8453], ["O", 0.3663, 0.235, 0.5324], ["Al", 0.4071, 0.8629, 0.2074], ["Al", 0.9961, 0.842, 0.4755], ["Al", 0.9884, 0.472, 0.1791], ["Al", 0.8487, 0.6545, 0.3223], ["O", 0.0254, 0.9592, 0.3714], ["Al", 0.8698, 0.054, 0.6072], ["O", 0.5698, 0.9018, 0.4096], ["O", 0.6376, 0.6019, 0.062], ["P", 0.4181, 0.9658, 0.7031], ["O", 0.133, 0.7823, 0.5125], ["O", 0.9693, 0.1559, 0.6402], ["O", 0.9007, 0.7549, 0.4101], ["P", 0.196, 0.4561, 0.6143], ["Al", 0.5096, 0.8366, 0.9306], ["O", 0.8246, 0.0891, 0.4675], ["O", 0.7942, 0.3055, 0.4021], ["Al", 0.9416, 0.0883, 0.3647], ["O", 0.528, 0.3202, 0.7077], ["O", 0.5527, 0.4759, 0.5599]]}, "structure_after_r2scan": {"lattice_angstrom": [[11.898, 0.261, 0.242], [0.261, 11.64, -0.132], [0.242, -0.132, 11.353]], "sites_fractional": [["O", 0.872, 0.134, 0.8754], ["O", 0.4752, 0.9293, 0.8186], ["O", 0.4279, 0.8843, 0.0498], ["O", 0.1359, 0.5109, 0.1408], ["O", 0.9484, 0.3949, 0.2932], ["O", 0.684, 0.1548, 0.1325], ["O", 0.2682, 0.6692, 0.7939], ["P", 0.9685, 0.4475, 0.9224], ["O", 0.8194, 0.9896, 0.0602], ["O", 0.8205, 0.7619, 0.0698], ["O", 0.4484, 0.5006, 0.9331], ["O", 0.3545, 0.8291, 0.3671], ["O", 0.4761, 0.2258, 0.9804], ["O", 0.276, 0.6737, 0.0201], ["Al", 0.0006, 0.1342, 0.7895], ["O", 0.3562, 0.4099, 0.1509], ["Al", 0.1876, 0.0211, 0.8494], ["Al", 0.9806, 0.87, 0.7515], ["O", 0.149, 0.3526, 0.6889], ["P", 0.8244, 0.4098, 0.332], ["O", 0.271, 0.9206, 0.1853], ["Al", 0.4133, 0.2141, 0.6553], ["P", 0.5861, 0.9892, 0.3276], ["Al", 0.3643, 0.6287, 0.9001], ["Al", 0.6732, 0.7384, 0.1197], ["O", 0.278, 0.327, 0.9697], ["Al", 0.2932, 0.9417, 0.0354], ["O", 0.1191, 0.2893, 0.1651], ["O", 0.5999, 0.2842, 0.5019], ["Al", 0.1835, 0.6647, 0.1497], ["Al", 0.351, 0.1921, 0.9226], ["Al", 0.2174, 0.3846, 0.1036], ["O", 0.8601, 0.862, 0.8373], ["O", 0.3057, 0.6643, 0.5294], ["P", 0.1327, 0.1973, 0.2625], ["O", 0.7529, 0.4179, 0.2218], ["Al", 0.9399, 0.673, 0.0552], ["O", 0.1744, 0.4002, 0.4801], ["O", 0.4951, 0.6992, 0.8875], ["O", 0.7139, 0.6818, 0.2654], ["Al", 0.7891, 0.8715, 0.9676], ["O", 0.2451, 0.2252, 0.3147], ["Al", 0.7579, 0.3991, 0.7903], ["O", 0.1285, 0.0769, 0.2041], ["O", 0.6923, 0.9597, 0.2341], ["Al", 0.4561, 0.8103, 0.4752], ["O", 0.7082, 0.2689, 0.8633], ["O", 0.1408, 0.7748, 0.2691], ["O", 0.5325, 0.7649, 0.2063], ["Al", 0.6409, 0.4762, 0.1496], ["Al", 0.2958, 0.3158, 0.4304], ["O", 0.4711, 0.071, 0.6626], ["Al", 0.5817, 0.5762, 0.921], ["Al", 0.7102, 0.1945, 0.4446], ["O", 0.5902, 0.367, 0.062], ["O", 0.075, 0.7225, 0.0374], ["O", 0.7152, 0.3727, 0.6474], ["O", 0.2896, 0.9869, 0.7321], ["Al", 0.1646, 0.7436, 0.9028], ["O", 0.9389, 0.5769, 0.9316], ["O", 0.8087, 0.5229, 0.4027], ["Al", 0.4432, 0.3769, 0.0196], ["Al", 0.1867, 0.309, 0.8276], ["O", 0.432, 0.8642, 0.6166], ["O", 0.285, 0.0729, 0.9656], ["O", 0.7474, 0.0956, 0.7058], ["O", 0.087, 0.7619, 0.7626], ["Al", 0.1855, 0.6916, 0.6465], ["Al", 0.5736, 0.6627, 0.3125], ["O", 0.9303, 0.6015, 0.1927], ["O", 0.6664, 0.0833, 0.9149], ["O", 0.936, 0.9117, 0.6053], ["O", 0.3144, 0.4637, 0.6272], ["O", 0.0532, 0.9901, 0.798], ["P", 0.7523, 0.1385, 0.8334], ["O", 0.8529, 0.0972, 0.2425], ["Al", 0.6231, 0.2188, 0.0046], ["O", 0.1196, 0.5582, 0.6301], ["Al", 0.1385, 0.9288, 0.2612], ["O", 0.0362, 0.2004, 0.3561], ["O", 0.3804, 0.4404, 0.4011], ["P", 0.7636, 0.0547, 0.1633], ["O", 0.2019, 0.8876, 0.9343], ["O", 0.6845, 0.5189, 0.8329], ["O", 0.901, 0.3912, 0.8263], ["P", 0.5927, 0.3663, 0.6097], ["O", 0.5076, 0.6662, 0.4509], ["Al", 0.2409, 0.7279, 0.3939], ["O", 0.6165, 0.1024, 0.3808], ["O", 0.095, 0.4225, 0.9001], ["Al", 0.4081, 0.5409, 0.5256], ["O", 0.9388, 0.399, 0.0446], ["Al", 0.3861, 0.5066, 0.2664], ["O", 0.5318, 0.5305, 0.2489], ["O", 0.4821, 0.9991, 0.2562], ["O", 0.3221, 0.2302, 0.7806], ["O", 0.6472, 0.8353, 0.9933], ["O", 0.2871, 0.6225, 0.2705], ["O", 0.1217, 0.1774, 0.8549], ["O", 0.3573, 0.2267, 0.5234], ["Al", 0.4138, 0.8682, 0.2153], ["Al", 0.9977, 0.8375, 0.4725], ["Al", 0.9976, 0.4618, 0.1703], ["Al", 0.8471, 0.651, 0.3248], ["O", 0.0263, 0.9593, 0.3729], ["Al", 0.8704, 0.0551, 0.6112], ["O", 0.5765, 0.8927, 0.4156], ["O", 0.6453, 0.5975, 0.0581], ["P", 0.416, 0.9638, 0.7066], ["O", 0.1304, 0.7744, 0.5108], ["O", 0.9641, 0.1536, 0.649], ["O", 0.9049, 0.7527, 0.4069], ["P", 0.1878, 0.4454, 0.6069], ["Al", 0.5166, 0.8423, 0.9314], ["O", 0.826, 0.0932, 0.4715], ["O", 0.7957, 0.302, 0.3957], ["Al", 0.9405, 0.0897, 0.3637], ["O", 0.5199, 0.3068, 0.7029], ["O", 0.5388, 0.483, 0.5811]]}, "run_times": ["r²SCAN and HSE06 on the channel's crystal in our DFT code (8 atoms): 55 s on 16 vCPUs (Intel Xeon).", "melt and quench of the insulator on the channel with PET-MAD, 10 runs (255 atoms): 953 to 1,675 s each on 16 vCPUs (AMD EPYC).", "r²SCAN relaxation of the stack in our DFT code, 10 runs (255 atoms): 288 to 843 s each on 16 vCPUs (AMD EPYC, Intel Xeon).", "melt, quench and vibrations of the glass with PET-MAD, on its energy's gradient, 6 runs (119 atoms): 1,978 to 2,913 s each on 4 vCPUs (Intel Xeon).", "r²SCAN relaxation of the glass in our DFT code, 6 runs (119 atoms): 115 to 256 s each on 16 vCPUs (AMD EPYC).", "levels of the glass in our DFT code, once with HSE06 and twice with dielectric-dependent PBE0, 6 runs (119 atoms): 164 to 231 s each on 16 vCPUs (AMD EPYC)."]}